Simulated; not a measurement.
{"formula": "YCo2Sn2", "space_group": "P2_1/m", "property": "relaxed structure and formation energy", "method": {"name": "r²SCAN", "program": "dft", "known_error": "On magnetic metals in our tests, it missed measured formation enthalpies by 0.08 eV per atom and volumes by 2% on average. Its competing phases and elements may have used any of our builds. Put on one zero, their energies agreed within 0.13 meV per atom in nine of ten, but about one magnetic run in fifty ended in another state."}, "notes": ["A learned potential took the relaxation's first steps, and DFT finished it. No distortion of lower symmetry was looked for, except any that an order of spins or orbitals brings, so the crystal may be unstable against one.", "The values with spin–orbit coupling rest on a further run, with no atom moved and the spins started along c. All the others leave it out.", "The hull is built from a list of measured and predicted phases of these elements, in the same method. Most of those were relaxed by a learned potential and then loosely by DFT, which in a few left the potential's cell as it was.", "In our tests the cohesive energies of 22 transition metals missed by 0.4 eV per atom on average, and a compound carries its elements' errors in proportion.", "The states at the Fermi level are averaged over about 0.1 eV.", "A label such as Co1 counts that element's sites, in the structure's order.", "The formation energy is relative to hcp Y (ferromagnetic in r²SCAN, unlike the real metal; the moments lower that metal by about 40 meV per Y atom), ferromagnetic fcc Co (lower in r²SCAN than its usual form) and grey Sn.", "r²SCAN puts the magnetic metals Cr, Fe and Co too low in energy beside many of their compounds, so one that has been made can seem unstable, most of all where that element is among its competing phases. In our tests, the formation energies of CoSb, Co₂P, Zr₂Co, HfCo₂, FeGe, FeSi and Cr₃Si lay about 0.1 to 0.2 eV per atom above measured ones, but those of Pt's alloys with Cr or Fe (CrPt₃, FePt, FePt₃ and Fe₃Pt) lay about as far below. r²SCAN puts grey tin, the reference for Sn, about 0.1 eV per atom too far below white tin, the metal (against the real difference in Mehl et al., arXiv:2010.07168). So a metal's formation energy can be about 0.1 eV too high for each Sn atom, as our fit to measured intermetallics also finds, with a wide scatter. That changes its energy above the hull only where elemental Sn is a competing phase.", "r²SCAN can give a metal moments that are too large, or that the real one lacks, and can choose the wrong order."], "structure": {"cell": {"a": 4.434, "b": 4.223, "c": 10.366, "beta": 95.54}, "sites": [["Y", "2e", 0.1977, 0.25, 0.2548], ["Co", "2e", 0.28, 0.25, 0.6348], ["Co", "2e", 0.8792, 0.25, 0.002], ["Sn", "2e", 0.3402, 0.25, 0.8747], ["Sn", "2e", 0.7506, 0.25, 0.5033]], "relaxed_in": "r²SCAN", "before_relaxation": {"source": "a calculated one from the Alexandria database", "space_group": "P2_1/m", "cell": {"a": 4.493, "b": 4.252, "c": 10.21, "beta": 96.29}, "sites": [["Y", "2e", 0.2011, 0.25, 0.2506], ["Co", "2e", 0.2903, 0.25, 0.6349], ["Co", "2e", 0.8714, 0.25, 0.0008], ["Sn", "2e", 0.3351, 0.25, 0.8794], ["Sn", "2e", 0.7552, 0.25, 0.5032]]}}, "values": {"formation_energy_eV_per_atom": -0.222, "energy_above_hull_meV_per_atom": 161, "cohesive_energy_eV_per_atom": 4.24, "band_gap_eV": 0.0, "states_at_fermi_level_per_eV_per_atom": 0.49, "unenhanced_sommerfeld_coefficient_mJ_per_K2_per_mol_of_atoms": 1.16, "density_g_per_cm3": 7.64, "volume_Å3_per_atom": 19.32, "magnetic_order": "antiferromagnetic", "kind_of_order_is_decided_in_this_method": true, "net_moment_μB_per_formula_unit": 0.0, "formation_energy_with_spin_orbit_eV_per_atom": -0.222, "band_gap_with_spin_orbit_eV": 0.0, "states_at_fermi_level_with_spin_orbit_per_eV_per_atom": 0.5, "dimensions_of_bonding": 3, "is_polar": false, "nearest_neighbours_Å": {"Co–Co": 2.37, "Co–Sn": 2.48, "Y–Co": 2.85}, "neighbours": {"Y": "7 Co (1 at 2.85 and 6 at 3.26 to 3.39 Å) and 8 Sn at 3.27 to 3.40 Å [1 more Sn at 4.05 Å]", "Co1": "5 Sn (1 at 2.48, 2 at 2.55 and 2 at 2.60 Å) and 4 Y (2 at 3.26 and 2 at 3.27 Å)", "Co2": "2 Co at 2.37 Å, 4 Sn (1 at 2.54, 1 at 2.62 and 2 at 2.70 Å) and 3 Y (1 at 2.85 and 2 at 3.39 Å)", "Sn1": "5 Co at 2.48 to 2.70 Å and 4 Y (2 at 3.32 and 2 at 3.37 Å)", "Sn2": "4 Co (2 at 2.55 and 2 at 2.60 Å), 4 Sn at 3.06 Å and 4 Y (2 at 3.27, 1 at 3.38 and 1 at 3.40 Å) [distorted cuboctahedron]"}, "lowest_mixture_of_other_formulas": [{"formula": "YSn2", "space_group": "Cmcm", "share_of_atoms": 0.6, "formation_energy_eV_per_atom": -0.639, "structure_is_from": "the Materials Project"}, {"formula": "Co", "share_of_atoms": 0.4}], "energy_above_that_mixture_meV_per_atom": 161}, "notes_on_the_results": {"notes": ["Another structure of this formula, one built by analogy with a form of YCo₂Ge₂, in space group I4/mmm, lies 15 meV per atom above the crystal."]}, "run_times": {"relaxation_and_ground_state": ["The learned potential PET-OMat, first guess at the structure, which DFT may not use (10 atoms): 9 s on 4 vCPUs (Intel Xeon).", "r²SCAN single point, 2 runs (10 atoms): 24 s (240 k-points, light settings) and 31 s (50 k-points, spin-polarised) on 4 vCPUs (Intel Xeon).", "r²SCAN single point, 24 runs (spin-polarised): from 11 s (10 atoms, 256 k-points, light settings) to 1.8 min (20 atoms, 126 k-points, light settings) on 16 vCPUs (Intel Xeon), summing to 17 min.", "r²SCAN relaxation, 2 runs (spin-polarised, 6 steps): 53 s (10 atoms, 196 k-points) and 81 s (20 atoms, 120 k-points) on 16 vCPUs (Intel Xeon).", "r²SCAN single point, 6 runs (spin-polarised, light settings): from 40 s (20 atoms, 120 k-points) to 7.4 min (10 atoms, 240 k-points) on 16 vCPUs (Intel Xeon), summing to 19 min.", "r²SCAN single point with band energies (20 atoms, 240 k-points, bands at 191 k-points, spin-polarised): 67 s on 16 vCPUs (Intel Xeon).", "r²SCAN single point with density of states (20 atoms, 48 k-points, 384-point k-mesh for the density of states, spin-polarised): 47 s on 16 vCPUs (Intel Xeon).", "r²SCAN+SOC single point with density of states (20 atoms, 48 k-points, 384-point k-mesh for the density of states): 1.9 min on 16 vCPUs (Intel Xeon).", "Together these used 11 vCPU-hours."]}}